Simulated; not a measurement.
{"formula": "AlTi4N3", "space_group": "P6_3/mmc", "property": "the optical frequencies, with the atoms that move in each", "method": {"name": "lattice dynamics at Γ, starting from the crystal as relaxed in LAK", "program": "VASP 6.6.1", "run_in": "LAK", "as_run": ["VASP calculated the vibrations at Γ from displacements in LAK, for the relaxed crystal."], "in_general": "The harmonic frequencies at the zone centre of the primitive cell are calculated in the ground state's own method and magnetic order, for a metal or an insulator. They leave out the longitudinal shift, anharmonicity and the rest of the zone, so they can't show that a crystal is stable. Against 15 or more crystals' measurements, r²SCAN's and HSE06's highest frequency was typically 2 or 3% off, more if soft. Our DFT code gives the force constants, or VASP the forces on displaced atoms, from which our own scripts take them. The scripts impose the crystal's symmetry and the acoustic sum rule, and find the modes."}, "notes": ["VASP calculated the vibrations at Γ from displacements in LAK, for the relaxed crystal."], "values": {"lowest_optical_vibration_at_Γ_in_cm⁻¹": 70, "highest_vibration_at_Γ_without_the_longitudinal_shift_in_cm⁻¹": 602}, "structure": {"cell": {"a": 2.999, "c": 23.572}, "sites": [["Al", "2c", "1/3", "2/3", 0.25], ["Ti", "4e", 0, 0, 0.1548], ["Ti", "4f", "1/3", "2/3", 0.054], ["N", "2a", 0, 0, 0], ["N", "4f", "1/3", "2/3", 0.605]], "relaxed_in": "LAK", "starting_structure": "a measured one from the Crystallography Open Database"}, "notes_on_the_results": {"notes": ["Optical vibrations at Γ in cm⁻¹, each with the element that has the largest share of its kinetic energy: 70 (×2, 81% Ti), 97 (×2, 64% Ti), 109 (81% Ti), 143 (×2, 88% Ti), 156 (67% Ti), 163 (×2, 57% Al), 189 (×2, 58% Al), 211 (×2, 97% Ti), 220 (×2, 66% Ti), 228 (89% Ti), 229 (×2, 100% Ti), 231 (×2, 86% Ti), 279 (50% Ti), 341 (57% Al), 343 (96% Ti), 383 (54% Ti), 397 (100% Ti), 408 (82% Ti), 493 (×2, 90% N), 493 (×2, 90% N), 552 (83% N), 553 (83% N), 560 (88% N), 565 (88% N), 575 (×2, 88% N), 575 (×2, 89% N), 584 (×2, 88% N), 585 (×2, 88% N), 593 (94% N), 602 (94% N).", "Each element's frequency in cm⁻¹, if one of its atoms moved in every primitive cell, all in step, with the other atoms held, as a root mean square over sites and directions: Al 234, Ti 268 and N 528. That leaves out the forces between an atom and its own copies, the nearest 3.0 Å away, so an atom that moved alone could be far faster. The root mean square of all the frequencies at Γ, with the three acoustic ones as zero, is 384 cm⁻¹."]}, "run_times": {"this_calculation": ["VASP, LAK forces in one displaced cell for Γ phonons, 12 runs (16 atoms, 867 k-points): 13 to 59 min each on 16 vCPUs, summing to 6.4 h."]}}